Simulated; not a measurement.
{"formula": "C3H15Cl3MnNO3P", "space_group": "P2_1", "property": "refractive index and optical absorption", "method": {"name": "r²SCAN+rVV10 by independent particles, moved to HSE06's gap, without excitons, local fields, phonons or spin–orbit coupling", "program": "dft", "known_error": "We have no test on magnets, and in our tests on 54 other crystals with direct gaps over 1.2 eV, it missed the refractive index measured below the gap by 3% on average."}, "notes": ["In a magnet one shift for all transitions is crude, and those within an ion's own shell, which colour many such crystals, are missing.", "The onsets share the error of HSE06's gap. We have no test on such salts of divalent manganese, and in our tests on ten ionic halides without moments, to which it gave 4 to 6 eV, HSE06 was 1.1 to 2.6 eV narrower than the measured band gap.", "The remaining notes are on the crystal's structure and ground state.", "Without a U, the gap in r²SCAN+rVV10 of a compound with moments on an open d shell can be several times too narrow.", "r²SCAN+rVV10 can choose the wrong magnetic order, or give one to a crystal that really has none."], "caution": "The crystal's structure or ground state is in some doubt; see the notes after the results.", "values": {"refractive_index_at_long_wavelengths": 1.63, "electronic_permittivity": 2.65, "refractive_index_at_589_nm": 1.64, "refractive_index_at_589_nm_by_polarisation": {"along b": 1.64, "at 18° from c": 1.64, "at 27° from a": 1.65}, "birefringence_at_long_wavelengths": 0.016, "birefringence_at_589_nm": 0.016, "abbe_number": 58, "onset_of_direct_absorption_at_1_per_μm_eV": 6.27, "onset_above_band_gap_eV": 0.92, "onset_of_direct_absorption_at_10_per_μm_eV": 7.43, "direct_absorption_at_589_nm_per_μm": 0, "efficiency_of_an_ideal_solar_cell_0.5_μm_thick_by_direct_absorption_percent": 0.0}, "structure": {"cell": {"a": 6.244, "b": 10.525, "c": 8.45, "beta": 98.76}, "sites": [["N", "2a", 0.1025, -0.0058, 0.4035], ["H", "2a", 0.0014, 0.9843, 0.2957], ["H", "2a", 0.024, 0.0483, 0.4793], ["H", "2a", 0.1251, 0.9027, 0.4479], ["H", "2a", 0.1165, 0.2971, 0.4461], ["H", "2a", 0.1903, 0.8929, -0.0057], ["H", "2a", 0.2152, 0.4053, 0.3104], ["H", "2a", 0.2392, 0.4922, 0.0096], ["H", "2a", 0.3601, 0.8335, 0.1255], ["H", "2a", 0.3332, 0.6957, 0.7217], ["H", "2a", 0.3984, 0.3291, 0.4666], ["H", "2a", 0.3942, 0.5508, 0.1527], ["H", "2a", 0.4055, 0.977, 0.3274], ["H", "2a", 0.4042, 0.0739, 0.4995], ["H", "2a", 0.4563, 0.6295, 0.9087], ["H", "2a", 0.4619, 0.7964, 0.8756], ["Mn", "2a", 0.0089, 0.1854, 0.8687], ["C", "2a", 0.2499, 0.3188, 0.3808], ["C", "2a", 0.3151, 0.049, 0.3824], ["C", "2a", 0.4675, 0.7033, 0.8202], ["P", "2a", 0.2814, 0.1883, 0.2519], ["O", "2a", 0.089, 0.1684, 0.1222], ["O", "2a", 0.2043, 0.8471, 0.0962], ["O", "2a", 0.2419, 0.546, 0.1045], ["Cl", "2a", 0.1898, 0.6956, 0.4193], ["Cl", "2a", 0.2537, 0.0158, 0.7949], ["Cl", "2a", 0.2832, 0.3585, 0.8253]], "relaxed_in": "r²SCAN+rVV10", "starting_structure": "a measured one from the Crystallography Open Database"}, "ground_state": {"method": "r²SCAN+rVV10", "program": "dft", "energy_above_hull_meV_per_atom": 58, "magnetic_order": "ferromagnetic", "kind_of_order_is_decided_in_this_method": false}, "notes_on_the_results": {"notes": ["Every transition is moved up by 1.52 eV, which makes the least direct gap 5.36 eV, as in HSE06. That is also its band gap, to within 0.02 eV.", "The transition across r²SCAN+rVV10's least direct gap, at Γ, is weak: its Kane energy 2|p|²/m is 0.02 eV, as a mean over polarisations. That is summed over the 2 transitions within about 0.03 eV of the lowest. The first transition at that point whose mean Kane energy is 1 eV or more lies 2.04 eV higher.", "Direct absorption that is under 1 per μm, but can still matter in a thick piece, begins at the least direct gap of 5.36 eV.", "Some polarisation reaches 1 per μm at 6.10 eV, and at 6.92 eV all of them do, a spread of 0.82 eV. The first polarisation lies nearly perpendicular to the ab plane and the last along b, 90° apart. In between, the strongest absorption falls back to 1.1 per μm, at 6.70 eV.", "The remaining notes are on the crystal's structure and ground state.", "The magnetic order is undecided, since the lowest states are too close to rank with confidence.", "The gap depends on the order: in r²SCAN+rVV10 and on the same k-points, another state, with opposed spins and no net moment, has a gap that is 0.12 eV wider."]}, "run_times": {"this_property": ["HSE06 single point with band energies (54 atoms, 12 k-points, bands at 6 k-points, spin-polarised): 75 s on 16 vCPUs (AMD EPYC).", "r²SCAN+rVV10 single point with independent-particle optics (54 atoms, 72 k-points, 238 bands, k·p interpolation between the k-points, spin-polarised): 2.8 min on 16 vCPUs (AMD EPYC).", "r²SCAN+rVV10 single point with independent-particle optics (54 atoms, 72 k-points, 1 k-point for the optics, 92 empty bands, spin-polarised): 2.3 min on 16 vCPUs (AMD EPYC).", "Together these used 1.7 vCPU-hours."]}}